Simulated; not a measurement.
{"material": "amorphous Ge₁₄Se₄₇Te₃₉", "nominal_atomic_percent": {"Ge": 14.0, "Se": 47.0, "Te": 39.0}, "how_its_cells_were_made": "A learned potential (a NEP) cooled 6 melts of about 100 atoms (starting temperature 1200 K) at 0.7 K/ps, under 0.3 GPa, and another, PET-MAD, annealed them. VASP, in r²SCAN+rVV10 without spin, then relaxed each glass's atoms and volume at 0 K. The melts were cooled under a load, which was chosen to bring six trial glasses near their measured densities. So fast a quench leaves more disorder than a real glass has, and the composition may really crystallise or unmix.", "cell": "Number 4 of 6. One cell's values scatter about the glass's.", "atoms_in_the_cell": {"Ge": 14, "Se": 47, "Te": 39}, "structure": {"method": "A learned potential's quench, last relaxed in r²SCAN+rVV10 by our DFT code.", "cubic_cell_side_angstrom": 14.866, "positions_angstrom": {"Ge": [[12.14, 2.13, 2.82], [13.13, 11.21, 13.62], [11.6, 1.08, 6.43], [9.08, 4.84, 10.09], [7.7, 13.88, 0.25], [2.54, 4.67, 2.92], [4.06, 8.02, 2.54], [12.87, 9.25, 4.29], [4.05, 1.55, 3.54], [10.63, 12.86, 0.86], [13.18, 5.1, 0.34], [2.0, 11.11, 13.31], [0.47, 7.39, 2.19], [11.2, 4.51, 12.8]], "Se": [[9.76, 2.03, 2.99], [12.94, 4.39, 2.62], [12.52, 14.6, 8.18], [13.09, 8.12, 2.22], [14.71, 11.02, 7.84], [7.9, 6.43, 11.48], [11.42, 5.17, 10.53], [9.54, 6.15, 4.14], [0.34, 6.32, 0.07], [4.61, 7.82, 4.88], [11.3, 10.67, 0.15], [1.37, 2.95, 1.84], [14.31, 11.1, 3.94], [1.32, 7.16, 10.07], [12.91, 0.81, 0.99], [8.54, 12.47, 1.98], [14.79, 5.46, 10.99], [3.02, 8.99, 13.6], [4.05, 3.76, 4.53], [11.34, 6.36, 14.32], [10.51, 9.79, 4.37], [12.54, 13.64, 2.07], [12.71, 13.41, 12.79], [2.3, 0.42, 4.73], [11.17, 3.15, 7.5], [14.83, 14.11, 12.0], [9.51, 0.21, 5.82], [0.22, 11.17, 0.04], [1.13, 1.45, 7.95], [13.38, 9.5, 11.99], [6.66, 0.99, 0.93], [1.02, 6.04, 4.09], [13.17, 3.36, 13.58], [10.67, 11.06, 9.57], [4.91, 5.77, 9.72], [2.01, 9.19, 2.15], [13.56, 7.72, 5.95], [8.5, 5.53, 7.83], [6.47, 12.63, 13.45], [6.86, 8.78, 14.39], [1.5, 11.35, 10.99], [13.29, 1.34, 4.76], [3.03, 14.02, 10.58], [8.54, 2.64, 10.62], [9.85, 14.5, 14.21], [5.93, 0.3, 6.52], [3.93, 5.92, 1.38]], "Te": [[13.89, 12.6, 5.99], [6.44, 2.45, 7.76], [5.43, 4.06, 12.9], [6.9, 4.69, 1.5], [7.06, 5.37, 4.22], [9.68, 12.89, 11.18], [6.45, 0.67, 3.96], [1.66, 3.53, 10.88], [1.52, 6.51, 7.66], [2.75, 4.34, 13.3], [7.88, 14.09, 9.52], [3.69, 12.23, 2.61], [2.87, 9.35, 5.95], [5.81, 12.25, 9.3], [9.59, 4.07, 1.39], [2.2, 14.01, 8.16], [10.17, 12.47, 5.51], [10.98, 9.19, 11.26], [13.83, 1.63, 9.27], [4.92, 9.5, 12.01], [8.8, 3.34, 6.37], [3.6, 1.9, 1.0], [7.2, 10.59, 7.56], [8.19, 10.78, 13.14], [7.46, 11.89, 5.16], [1.27, 0.15, 13.95], [4.19, 1.47, 10.39], [6.28, 9.29, 1.98], [12.96, 9.18, 7.96], [3.34, 9.82, 9.71], [1.45, 13.86, 2.84], [4.03, 11.8, 5.34], [9.65, 7.93, 5.96], [3.39, 13.2, 14.12], [8.05, 8.22, 9.69], [5.52, 1.29, 12.88], [5.52, 7.93, 8.37], [8.97, 3.18, 13.2], [3.86, 4.81, 7.66]]}}, "density": {"method": "The volume that VASP's r²SCAN+rVV10 gave after the learned potential's quench.", "known_error": "It was about 4% under the measured density in 32 chalcogenide glasses and films.", "g_per_cm3": 4.9}, "thermal_conductivity": {"method": "Calculated by the harmonic theory of Allen and Feldman, in r²SCAN+rVV10 without spin, by our plane-wave PAW DFT code. That relaxed the cell's atoms again at its volume, to 0.003 eV/Å, and found its force constants by perturbation theory, at 300 eV and Γ. They were interpolated to 4×4×4 wavevectors, with the long-ranged forces of the Born charges. A mode's diffusivity sums its couplings to the others by the heat flux, and we gave that sum's delta function a Gaussian's standard deviation of 0.31 meV, which is four spacings of the lower half of the modes. The modes have Bose–Einstein statistics, and the structure is frozen at every temperature. Anharmonicity, the long free paths of sound waves, any electrons' heat and a film's interfaces are left out.", "known_error": "It usually reads low, and it failed its check on changes. For about 35 chalcogenide glasses and films at room temperature, it gave a median of about 0.75 of the measured value, and 0.6 to 1.15 for eight in ten. Most bulk selenides read about 0.7, as did Ge₂Sb₂Te₅, the best-measured film, while one laboratory's films and two Te-rich glasses mostly read high. It followed the changes among bulk Ge–Ga–Se glasses, but among like tellurides it did worse than assuming none. Other temperatures are unchecked, and many such glasses soften or crystallise below 600 K.", "cautions": ["Some of these results are doubtful; see the notes after them."], "at_300_k_w_per_m_k": 0.127, "along_x_y_and_z_at_300_k_w_per_m_k": [0.129, 0.121, 0.129], "by_temperature_w_per_m_k": {"100 K": 0.118, "150 K": 0.123, "200 K": 0.125, "250 K": 0.126, "300 K": 0.127, "400 K": 0.127, "500 K": 0.127, "600 K": 0.127}, "notes_on_the_results": {"cautions": ["In this cell, some interpolated modes away from Γ are imaginary, and are left out."]}}, "dielectric_response": {"method": "Perturbation theory in r²SCAN+rVV10 by our DFT code, on one shifted k-point, with the ions' part from the harmonic modes at Γ. One soft mode can dominate that part in a cell.", "known_error": "These weren't checked against measurements, and defect levels in a quenched cell's gap can inflate them. In 99 chalcogenide cells the electronic constant was a median 6% above that of a method in VASP, and the static one 9%. In this cell, the program warned that the k-points may be too few for this response.", "electronic_dielectric_constant": 10.9, "static_dielectric_constant": 18.6, "mean_born_charges_e": {"Ge": 2.61, "Se": -1.17, "Te": 0.47}}, "run_times": ["r²SCAN+rVV10 relaxation, perturbation theory with a field and Allen–Feldman sums in our DFT code (100 atoms): 3,243 s on 16 vCPUs (AMD EPYC)."]}